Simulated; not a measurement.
{"series": "on α-cristobalite SiO₂(101) with 4.9 single silanols per nm²: first AlL₃ binds at O–H and loses L as HL; and in this step NH₃ replaces the grafted group's L with NH₂, releasing HL", "what_changes": "the ligand L", "about": "These values are gathered from the members' own records, and the series may have further members that aren't given here. A pair of members is compared in the methods that have both. The methods disagree on it if two put it in opposite orders, each by more than any stated margin, and it's otherwise too close to tell if one is within that margin. Signs are counted likewise. A percentage is null where the mean size is within the margin. Agreement between methods doesn't show that they're right.", "quantities": [{"quantity": "the barrier from the lowest earlier minimum on the surface to the saddle, in eV", "methods_and_checks": ["Plane-wave PAW DFT on slabs in the DFT code, with no zero-point terms. A learned potential proposed the structures, r²SCAN+rVV10 converged them, and any other method is a single point on those. This sort of step missed our check against measurements. Against 4 measured apparent activation energies, of silanes with silica's OH and of water with Al–CH₃, with zero-point terms added, r²SCAN+rVV10 was off by 0.27 eV on average (31% of their mean size), and too low in 2. On the same structures the error was 0.26 eV (30%) in HSE06-D3(BJ), 0.28 eV (33%) in rev-vdW-DF2, 0.48 eV (56%) in RPBE. Of 5 differences over 0.3 eV between those cases, r²SCAN+rVV10 had the right sign in 3, and was off by 0.45 eV (55%) on average. One reference was measured in supercritical CO₂, and one is our slope through two measured rates. No barrier of a metal precursor, or on a nitride, was checked. As a rough test of energies, one molecule's ligand exchanges in r²SCAN+rVV10 released this share of a whole cycle's measured heat, which includes the film's condensation: 72% for Al₂O₃. RPBE has no dispersion term, so can put a state that dispersion binds, as it does a large adsorbed molecule, far too high. The methods' agreement is therefore also counted without it. A value “on a cluster” is a hybrid's on the slab, corrected to the named method on a cluster that is cut from it, and so isn't independent of that hybrid's."], "members": [{"member": "Cl", "note": "The path rises with no saddle."}, {"member": "Et", "r²SCAN+rVV10": 0.75, "CCSD(T) on a cluster": 0.98, "HSE06-D3(BJ)": 0.87, "rev-vdW-DF2": 0.76, "RPBE": 0.97, "ωB97M-V": 0.95}, {"member": "Me", "note": "Its own record lists a doubt.", "r²SCAN+rVV10": 0.84, "CCSD(T) on a cluster": 1.08, "HSE06-D3(BJ)": 0.94, "rev-vdW-DF2": 0.83, "RPBE": 1.0, "ωB97M-V": 1.04}], "agreement": {"margin": 0.03, "all methods but CCSD(T) on a cluster and RPBE": {"on_each_member's_sign": {"agree": 2, "disagree": 0}, "on_each_pair's_order": {"agree": 1, "disagree": 0}}, "all methods": {"on_each_member's_sign": {"agree": 2, "disagree": 0}, "on_each_pair's_order": {"agree": 0, "disagree": 0, "too_close_to_tell": 1}}, "HSE06-D3(BJ) against r²SCAN+rVV10": {"on_each_member's_sign": {"agree": 2, "disagree": 0}, "on_each_pair's_order": {"agree": 1, "disagree": 0}, "mean_difference": 0.11, "mean_absolute_difference_as_percent_of_the_mean_size": 13.8, "mean_absolute_difference_in_changes_between_members_as_percent_of_their_mean_size": 22.2}, "rev-vdW-DF2 against r²SCAN+rVV10": {"on_each_member's_sign": {"agree": 2, "disagree": 0}, "on_each_pair's_order": {"agree": 1, "disagree": 0}, "mean_difference": 0.0, "mean_absolute_difference_as_percent_of_the_mean_size": 1.3, "mean_absolute_difference_in_changes_between_members_as_percent_of_their_mean_size": 22.2}, "ωB97M-V against r²SCAN+rVV10": {"on_each_member's_sign": {"agree": 2, "disagree": 0}, "on_each_pair's_order": {"agree": 1, "disagree": 0}, "mean_difference": 0.2, "mean_absolute_difference_as_percent_of_the_mean_size": 25.2, "mean_absolute_difference_in_changes_between_members_as_percent_of_their_mean_size": 0.0}, "CCSD(T) on a cluster against r²SCAN+rVV10": {"on_each_member's_sign": {"agree": 2, "disagree": 0}, "on_each_pair's_order": {"agree": 1, "disagree": 0}, "mean_difference": 0.235, "mean_absolute_difference_as_percent_of_the_mean_size": 29.6, "mean_absolute_difference_in_changes_between_members_as_percent_of_their_mean_size": 11.1}, "RPBE against r²SCAN+rVV10": {"on_each_member's_sign": {"agree": 2, "disagree": 0}, "on_each_pair's_order": {"agree": 0, "disagree": 0, "too_close_to_tell": 1}, "mean_difference": 0.19, "mean_absolute_difference_as_percent_of_the_mean_size": 23.9, "mean_absolute_difference_in_changes_between_members_as_percent_of_their_mean_size": 66.7}}}, {"quantity": "the largest rise on the whole way from the reactants to the products, any desorption included, in eV", "methods_and_checks": ["Plane-wave PAW DFT on slabs in the DFT code, with no zero-point terms. A learned potential proposed the structures, r²SCAN+rVV10 converged them, and any other method is a single point on those. This sort of step missed our check against measurements. Against 4 measured apparent activation energies, of silanes with silica's OH and of water with Al–CH₃, with zero-point terms added, r²SCAN+rVV10 was off by 0.27 eV on average (31% of their mean size), and too low in 2. On the same structures the error was 0.26 eV (30%) in HSE06-D3(BJ), 0.28 eV (33%) in rev-vdW-DF2, 0.48 eV (56%) in RPBE. Of 5 differences over 0.3 eV between those cases, r²SCAN+rVV10 had the right sign in 3, and was off by 0.45 eV (55%) on average. One reference was measured in supercritical CO₂, and one is our slope through two measured rates. No barrier of a metal precursor, or on a nitride, was checked. As a rough test of energies, one molecule's ligand exchanges in r²SCAN+rVV10 released this share of a whole cycle's measured heat, which includes the film's condensation: 72% for Al₂O₃. RPBE has no dispersion term, so can put a state that dispersion binds, as it does a large adsorbed molecule, far too high. The methods' agreement is therefore also counted without it. A value “on a cluster” is a hybrid's on the slab, corrected to the named method on a cluster that is cut from it, and so isn't independent of that hybrid's."], "members": [{"member": "Cl", "note": "No saddle was found. Its own record lists a doubt. Its path starts with a bond already parted, so its barrier may be only a later part's.", "r²SCAN+rVV10": 1.94, "CCSD(T) on a cluster": 1.9, "HSE06-D3(BJ)": 2.0, "rev-vdW-DF2": 1.81, "RPBE": 1.68, "ωB97M-V": 1.91}, {"member": "Et", "r²SCAN+rVV10": 0.75, "CCSD(T) on a cluster": 0.98, "HSE06-D3(BJ)": 0.87, "rev-vdW-DF2": 0.76, "RPBE": 0.97, "ωB97M-V": 0.95}, {"member": "Me", "note": "Its own record lists a doubt.", "r²SCAN+rVV10": 0.84, "CCSD(T) on a cluster": 1.08, "HSE06-D3(BJ)": 0.94, "rev-vdW-DF2": 0.83, "RPBE": 1.0, "ωB97M-V": 1.04}], "agreement": {"margin": 0.03, "all methods but CCSD(T) on a cluster and RPBE": {"on_each_member's_sign": {"agree": 3, "disagree": 0}, "on_each_pair's_order": {"agree": 3, "disagree": 0}}, "all methods": {"on_each_member's_sign": {"agree": 3, "disagree": 0}, "on_each_pair's_order": {"agree": 2, "disagree": 0, "too_close_to_tell": 1}}, "HSE06-D3(BJ) against r²SCAN+rVV10": {"on_each_member's_sign": {"agree": 3, "disagree": 0}, "on_each_pair's_order": {"agree": 3, "disagree": 0}, "mean_difference": 0.0933, "mean_absolute_difference_as_percent_of_the_mean_size": 7.9, "mean_absolute_difference_in_changes_between_members_as_percent_of_their_mean_size": 5.0}, "rev-vdW-DF2 against r²SCAN+rVV10": {"on_each_member's_sign": {"agree": 3, "disagree": 0}, "on_each_pair's_order": {"agree": 3, "disagree": 0}, "mean_difference": -0.0433, "mean_absolute_difference_as_percent_of_the_mean_size": 4.2, "mean_absolute_difference_in_changes_between_members_as_percent_of_their_mean_size": 11.8}, "ωB97M-V against r²SCAN+rVV10": {"on_each_member's_sign": {"agree": 3, "disagree": 0}, "on_each_pair's_order": {"agree": 3, "disagree": 0}, "mean_difference": 0.123, "mean_absolute_difference_as_percent_of_the_mean_size": 12.2, "mean_absolute_difference_in_changes_between_members_as_percent_of_their_mean_size": 19.3}, "CCSD(T) on a cluster against r²SCAN+rVV10": {"on_each_member's_sign": {"agree": 3, "disagree": 0}, "on_each_pair's_order": {"agree": 3, "disagree": 0}, "mean_difference": 0.143, "mean_absolute_difference_as_percent_of_the_mean_size": 14.4, "mean_absolute_difference_in_changes_between_members_as_percent_of_their_mean_size": 23.5}, "RPBE against r²SCAN+rVV10": {"on_each_member's_sign": {"agree": 3, "disagree": 0}, "on_each_pair's_order": {"agree": 2, "disagree": 0, "too_close_to_tell": 1}, "mean_difference": 0.04, "mean_absolute_difference_as_percent_of_the_mean_size": 18.1, "mean_absolute_difference_in_changes_between_members_as_percent_of_their_mean_size": 40.3}}}, {"quantity": "the saddle's energy from the gas, in eV", "methods_and_checks": ["Plane-wave PAW DFT on slabs in the DFT code, with no zero-point terms. A learned potential proposed the structures, r²SCAN+rVV10 converged them, and any other method is a single point on those. This sort of step missed our check against measurements. Against 4 measured apparent activation energies, of silanes with silica's OH and of water with Al–CH₃, with zero-point terms added, r²SCAN+rVV10 was off by 0.27 eV on average (31% of their mean size), and too low in 2. On the same structures the error was 0.26 eV (30%) in HSE06-D3(BJ), 0.28 eV (33%) in rev-vdW-DF2, 0.48 eV (56%) in RPBE. Of 5 differences over 0.3 eV between those cases, r²SCAN+rVV10 had the right sign in 3, and was off by 0.45 eV (55%) on average. One reference was measured in supercritical CO₂, and one is our slope through two measured rates. No barrier of a metal precursor, or on a nitride, was checked. As a rough test of energies, one molecule's ligand exchanges in r²SCAN+rVV10 released this share of a whole cycle's measured heat, which includes the film's condensation: 72% for Al₂O₃. RPBE has no dispersion term, so can put a state that dispersion binds, as it does a large adsorbed molecule, far too high. The methods' agreement is therefore also counted without it. A value “on a cluster” is a hybrid's on the slab, corrected to the named method on a cluster that is cut from it, and so isn't independent of that hybrid's."], "members": [{"member": "Cl", "note": "The path rises with no saddle."}, {"member": "Et", "r²SCAN+rVV10": -0.29, "CCSD(T) on a cluster": -0.03, "HSE06-D3(BJ)": -0.22, "rev-vdW-DF2": -0.23, "RPBE": 0.15, "ωB97M-V": -0.05}, {"member": "Me", "note": "Its own record lists a doubt.", "r²SCAN+rVV10": -0.16, "CCSD(T) on a cluster": 0.1, "HSE06-D3(BJ)": -0.1, "rev-vdW-DF2": -0.14, "RPBE": 0.18, "ωB97M-V": 0.08}], "agreement": {"margin": 0.03, "all methods but CCSD(T) on a cluster and RPBE": {"on_each_member's_sign": {"agree": 1, "disagree": 1}, "on_each_pair's_order": {"agree": 1, "disagree": 0}}, "all methods": {"on_each_member's_sign": {"agree": 0, "disagree": 2}, "on_each_pair's_order": {"agree": 0, "disagree": 0, "too_close_to_tell": 1}}, "HSE06-D3(BJ) against r²SCAN+rVV10": {"on_each_member's_sign": {"agree": 2, "disagree": 0}, "on_each_pair's_order": {"agree": 1, "disagree": 0}, "mean_difference": 0.065, "mean_absolute_difference_as_percent_of_the_mean_size": 28.9, "mean_absolute_difference_in_changes_between_members_as_percent_of_their_mean_size": 7.7}, "rev-vdW-DF2 against r²SCAN+rVV10": {"on_each_member's_sign": {"agree": 2, "disagree": 0}, "on_each_pair's_order": {"agree": 1, "disagree": 0}, "mean_difference": 0.04, "mean_absolute_difference_as_percent_of_the_mean_size": 17.8, "mean_absolute_difference_in_changes_between_members_as_percent_of_their_mean_size": 30.8}, "ωB97M-V against r²SCAN+rVV10": {"on_each_member's_sign": {"agree": 1, "disagree": 1}, "on_each_pair's_order": {"agree": 1, "disagree": 0}, "mean_difference": 0.24, "mean_absolute_difference_as_percent_of_the_mean_size": 106.7, "mean_absolute_difference_in_changes_between_members_as_percent_of_their_mean_size": 0.0}, "CCSD(T) on a cluster against r²SCAN+rVV10": {"on_each_member's_sign": {"agree": 0, "disagree": 1, "too_close_to_tell": 1}, "on_each_pair's_order": {"agree": 1, "disagree": 0}, "mean_difference": 0.26, "mean_absolute_difference_as_percent_of_the_mean_size": 115.6, "mean_absolute_difference_in_changes_between_members_as_percent_of_their_mean_size": 0.0}, "RPBE against r²SCAN+rVV10": {"on_each_member's_sign": {"agree": 0, "disagree": 2}, "on_each_pair's_order": {"agree": 0, "disagree": 0, "too_close_to_tell": 1}, "mean_difference": 0.39, "mean_absolute_difference_as_percent_of_the_mean_size": 173.3, "mean_absolute_difference_in_changes_between_members_as_percent_of_their_mean_size": 76.9}}}, {"quantity": "the adsorption energy, in eV", "methods_and_checks": ["Plane-wave PAW DFT on slabs in the DFT code, with no zero-point terms. A learned potential proposed the structures, r²SCAN+rVV10 converged them, and any other method is a single point on those. This sort of step missed our check against measurements. Against 4 measured apparent activation energies, of silanes with silica's OH and of water with Al–CH₃, with zero-point terms added, r²SCAN+rVV10 was off by 0.27 eV on average (31% of their mean size), and too low in 2. On the same structures the error was 0.26 eV (30%) in HSE06-D3(BJ), 0.28 eV (33%) in rev-vdW-DF2, 0.48 eV (56%) in RPBE. Of 5 differences over 0.3 eV between those cases, r²SCAN+rVV10 had the right sign in 3, and was off by 0.45 eV (55%) on average. One reference was measured in supercritical CO₂, and one is our slope through two measured rates. No barrier of a metal precursor, or on a nitride, was checked. As a rough test of energies, one molecule's ligand exchanges in r²SCAN+rVV10 released this share of a whole cycle's measured heat, which includes the film's condensation: 72% for Al₂O₃. RPBE has no dispersion term, so can put a state that dispersion binds, as it does a large adsorbed molecule, far too high. The methods' agreement is therefore also counted without it. A value “on a cluster” is a hybrid's on the slab, corrected to the named method on a cluster that is cut from it, and so isn't independent of that hybrid's."], "members": [{"member": "Cl", "note": "Its own record lists a doubt. In its adsorbed state a bond of the surface's own has already changed. Its path starts with a bond already parted, so its barrier may be only a later part's.", "r²SCAN+rVV10": -1.2, "CCSD(T) on a cluster": -1.16, "HSE06-D3(BJ)": -1.25, "rev-vdW-DF2": -1.14, "RPBE": -1.0, "ωB97M-V": -1.16}, {"member": "Et", "note": "In its adsorbed state a bond of the surface's own has already changed.", "r²SCAN+rVV10": -1.04, "CCSD(T) on a cluster": -1.02, "HSE06-D3(BJ)": -1.09, "rev-vdW-DF2": -0.99, "RPBE": -0.83, "ωB97M-V": -1.0}, {"member": "Me", "note": "Its own record lists a doubt. In its adsorbed state a bond of the surface's own has already changed.", "r²SCAN+rVV10": -0.99, "CCSD(T) on a cluster": -0.98, "HSE06-D3(BJ)": -1.05, "rev-vdW-DF2": -0.97, "RPBE": -0.82, "ωB97M-V": -0.96}], "agreement": {"margin": 0.03, "all methods but CCSD(T) on a cluster and RPBE": {"on_each_member's_sign": {"agree": 3, "disagree": 0}, "on_each_pair's_order": {"agree": 2, "disagree": 0, "too_close_to_tell": 1}}, "all methods": {"on_each_member's_sign": {"agree": 3, "disagree": 0}, "on_each_pair's_order": {"agree": 2, "disagree": 0, "too_close_to_tell": 1}}, "HSE06-D3(BJ) against r²SCAN+rVV10": {"on_each_member's_sign": {"agree": 3, "disagree": 0}, "on_each_pair's_order": {"agree": 3, "disagree": 0}, "mean_difference": -0.0533, "mean_absolute_difference_as_percent_of_the_mean_size": 5.0, "mean_absolute_difference_in_changes_between_members_as_percent_of_their_mean_size": 4.8}, "rev-vdW-DF2 against r²SCAN+rVV10": {"on_each_member's_sign": {"agree": 3, "disagree": 0}, "on_each_pair's_order": {"agree": 2, "disagree": 0, "too_close_to_tell": 1}, "mean_difference": 0.0433, "mean_absolute_difference_as_percent_of_the_mean_size": 4.0, "mean_absolute_difference_in_changes_between_members_as_percent_of_their_mean_size": 19.0}, "ωB97M-V against r²SCAN+rVV10": {"on_each_member's_sign": {"agree": 3, "disagree": 0}, "on_each_pair's_order": {"agree": 3, "disagree": 0}, "mean_difference": 0.0367, "mean_absolute_difference_as_percent_of_the_mean_size": 3.4, "mean_absolute_difference_in_changes_between_members_as_percent_of_their_mean_size": 4.8}, "CCSD(T) on a cluster against r²SCAN+rVV10": {"on_each_member's_sign": {"agree": 3, "disagree": 0}, "on_each_pair's_order": {"agree": 3, "disagree": 0}, "mean_difference": 0.0233, "mean_absolute_difference_as_percent_of_the_mean_size": 2.2, "mean_absolute_difference_in_changes_between_members_as_percent_of_their_mean_size": 14.3}, "RPBE against r²SCAN+rVV10": {"on_each_member's_sign": {"agree": 3, "disagree": 0}, "on_each_pair's_order": {"agree": 2, "disagree": 0, "too_close_to_tell": 1}, "mean_difference": 0.193, "mean_absolute_difference_as_percent_of_the_mean_size": 18.0, "mean_absolute_difference_in_changes_between_members_as_percent_of_their_mean_size": 19.0}}}, {"quantity": "the reaction energy, in eV", "methods_and_checks": ["Plane-wave PAW DFT on slabs in the DFT code, with no zero-point terms. A learned potential proposed the structures, r²SCAN+rVV10 converged them, and any other method is a single point on those. This sort of step missed our check against measurements. Against 4 measured apparent activation energies, of silanes with silica's OH and of water with Al–CH₃, with zero-point terms added, r²SCAN+rVV10 was off by 0.27 eV on average (31% of their mean size), and too low in 2. On the same structures the error was 0.26 eV (30%) in HSE06-D3(BJ), 0.28 eV (33%) in rev-vdW-DF2, 0.48 eV (56%) in RPBE. Of 5 differences over 0.3 eV between those cases, r²SCAN+rVV10 had the right sign in 3, and was off by 0.45 eV (55%) on average. One reference was measured in supercritical CO₂, and one is our slope through two measured rates. No barrier of a metal precursor, or on a nitride, was checked. As a rough test of energies, one molecule's ligand exchanges in r²SCAN+rVV10 released this share of a whole cycle's measured heat, which includes the film's condensation: 72% for Al₂O₃. RPBE has no dispersion term, so can put a state that dispersion binds, as it does a large adsorbed molecule, far too high. The methods' agreement is therefore also counted without it. A value “on a cluster” is a hybrid's on the slab, corrected to the named method on a cluster that is cut from it, and so isn't independent of that hybrid's."], "members": [{"member": "Cl", "note": "Its own record lists a doubt. Its path starts with a bond already parted, so its barrier may be only a later part's.", "r²SCAN+rVV10": 0.74, "CCSD(T) on a cluster": 0.75, "HSE06-D3(BJ)": 0.75, "rev-vdW-DF2": 0.67, "RPBE": 0.68, "ωB97M-V": 0.75}, {"member": "Et", "r²SCAN+rVV10": -1.33, "HSE06-D3(BJ)": -1.26, "rev-vdW-DF2": -1.3, "RPBE": -1.36, "ωB97M-V": -1.22}, {"member": "Me", "note": "Its own record lists a doubt.", "r²SCAN+rVV10": -1.23, "HSE06-D3(BJ)": -1.17, "rev-vdW-DF2": -1.23, "RPBE": -1.17, "ωB97M-V": -1.14}], "agreement": {"margin": 0.03, "all methods but CCSD(T) on a cluster and RPBE": {"on_each_member's_sign": {"agree": 3, "disagree": 0}, "on_each_pair's_order": {"agree": 3, "disagree": 0}}, "all methods": {"on_each_member's_sign": {"agree": 3, "disagree": 0}, "on_each_pair's_order": {"agree": 3, "disagree": 0}}, "HSE06-D3(BJ) against r²SCAN+rVV10": {"on_each_member's_sign": {"agree": 3, "disagree": 0}, "on_each_pair's_order": {"agree": 3, "disagree": 0}, "mean_difference": 0.0467, "mean_absolute_difference_as_percent_of_the_mean_size": 4.2, "mean_absolute_difference_in_changes_between_members_as_percent_of_their_mean_size": 2.9}, "rev-vdW-DF2 against r²SCAN+rVV10": {"on_each_member's_sign": {"agree": 3, "disagree": 0}, "on_each_pair's_order": {"agree": 3, "disagree": 0}, "mean_difference": -0.0133, "mean_absolute_difference_as_percent_of_the_mean_size": 3.0, "mean_absolute_difference_in_changes_between_members_as_percent_of_their_mean_size": 4.8}, "ωB97M-V against r²SCAN+rVV10": {"on_each_member's_sign": {"agree": 3, "disagree": 0}, "on_each_pair's_order": {"agree": 3, "disagree": 0}, "mean_difference": 0.07, "mean_absolute_difference_as_percent_of_the_mean_size": 6.4, "mean_absolute_difference_in_changes_between_members_as_percent_of_their_mean_size": 4.8}, "RPBE against r²SCAN+rVV10": {"on_each_member's_sign": {"agree": 3, "disagree": 0}, "on_each_pair's_order": {"agree": 3, "disagree": 0}, "mean_difference": -0.01, "mean_absolute_difference_as_percent_of_the_mean_size": 4.5, "mean_absolute_difference_in_changes_between_members_as_percent_of_their_mean_size": 5.8}}}]}